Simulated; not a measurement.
{"formula": "Ba4AgSbI2", "space_group": "P2/m", "property": "relaxed structure and formation energy", "method": {"name": "r²SCAN+rVV10", "program": "dft"}, "notes": ["A learned potential took the relaxation's first steps, and DFT finished it. No distortion of lower symmetry was looked for, except any that an order of spins or orbitals brings, so the crystal may be unstable against one.", "In our tests the cohesive energies of 22 transition metals missed by 0.4 eV per atom on average, and a compound carries its elements' errors in proportion.", "The states at the Fermi level are averaged over about 0.1 eV.", "A label such as Ba1 counts that element's sites, in the structure's order.", "The formation energy is relative to bcc Ba, fcc Ag, rhombohedral Sb and solid I₂.", "Our list of phases has no other structure of this formula, so none was compared."], "structure": {"cell": {"a": 8.405, "b": 4.929, "c": 8.844, "beta": 108.58}, "sites": [["Ba", "2m", 0.2546, 0, 0.7758], ["Ba", "2n", 0.2398, 0.5, 0.2267], ["Ag", "1a", 0, 0, 0], ["Sb", "1e", 0.5, 0.5, 0], ["I", "1f", 0, 0.5, 0.5], ["I", "1g", 0.5, 0, 0.5]], "relaxed_in": "r²SCAN+rVV10", "before_relaxation": {"source": "a calculated one from the Alexandria database", "space_group": "P2/m", "cell": {"a": 8.577, "b": 4.97, "c": 8.979, "beta": 108.03}, "sites": [["Ba", "2m", 0.2593, 0, 0.7795], ["Ba", "2n", 0.2394, 0.5, 0.2242], ["Ag", "1a", 0, 0, 0], ["Sb", "1e", 0.5, 0.5, 0], ["I", "1f", 0, 0.5, 0.5], ["I", "1g", 0.5, 0, 0.5]]}}, "values": {"formation_energy_eV_per_atom": -1.246, "energy_above_hull_meV_per_atom": 64, "cohesive_energy_eV_per_atom": 3.47, "band_gap_eV": 0.0, "states_at_fermi_level_per_eV_per_atom": 0.54, "unenhanced_sommerfeld_coefficient_mJ_per_K2_per_mol_of_atoms": 1.27, "density_g_per_cm3": 4.94, "volume_Å3_per_atom": 43.41, "magnetic_order": "antiferromagnetic", "kind_of_order_is_decided_in_this_method": true, "net_moment_μB_per_formula_unit": 0.0, "formation_energy_with_spin_orbit_eV_per_atom": -1.24, "band_gap_with_spin_orbit_eV": 0.0, "states_at_fermi_level_with_spin_orbit_per_eV_per_atom": 0.54, "dimensions_of_bonding": 3, "is_polar": false, "nearest_neighbours_Å": {"Ba–Ag": 3.35, "Ba–Sb": 3.41, "Ba–I": 3.61}, "neighbours": {"Ba1": "1 Ag at 3.35 Å, 2 Sb at 3.41 Å and 3 I (2 at 3.64 and 1 at 3.66 Å)", "Ba2": "2 Ag at 3.40 Å, 1 Sb at 3.41 Å and 3 I (1 at 3.61 and 2 at 3.65 Å)", "Ag": "6 Ba (2 at 3.35 and 4 at 3.40 Å) [octahedron]", "Sb": "6 Ba at 3.41 Å [octahedron]", "I1": "6 Ba (2 at 3.61 and 4 at 3.64 Å) [IBa₆ octahedron, angles 83 to 97°]", "I2": "6 Ba (4 at 3.65 and 2 at 3.66 Å) [IBa₆ octahedron, angles 85 to 95°]"}, "lowest_mixture_of_other_formulas": [{"formula": "Ba3SbI2", "space_group": "Fddd", "share_of_atoms": 0.75, "formation_energy_eV_per_atom": -1.666, "structure_is_from": "Alexandria"}, {"formula": "BaAg", "space_group": "Pnma", "share_of_atoms": 0.25, "formation_energy_eV_per_atom": -0.242, "structure_is_from": "the Materials Project"}], "energy_above_that_mixture_meV_per_atom": 64}, "notes_on_the_results": {"notes": ["The values with spin–orbit coupling rest on a further run, with no atom moved and the spins started along c. All the others leave it out. The coupling's change in the states at the Fermi level is only rough, above all near a band's edge, since its tetrahedra aren't corrected for the bands' curvature.", "The hull is built from a list of measured and predicted phases of these elements, in the same method. Most of those were relaxed by a learned potential and then loosely by DFT, which in a few left the potential's cell as it was. Unlike the crystal, the competing phases and elements weren't searched for opposed orders of spins that no one atom holds, which could lower some of them.", "Through its 3 I, each Ba shares edges with 3 Ba, and corners with 9 Ba (Ba–I–Ba 83 to 180°). That count leaves out Ag and Sb.", "Each spin is spread over several atoms or lies between them. The spin density's absolute value adds up to 1.58 μB per formula unit, and the moments within atomic spheres, without their signs, to 0.45. The state that counts as parallel spins has a net moment of 1.52 μB per formula unit. DFT often gives a metal weak moments that the real one lacks, so this one's may not be real."], "on_the_method": {"known_error": "On compounds with a large volume per atom in our tests, it missed measured formation enthalpies by 0.06 eV per atom and volumes by 1.7% on average. Its competing phases and elements may have used any of our builds. Put on one zero, their energies agreed within 0.13 meV per atom in nine of ten, but about one magnetic run in fifty ended in another state."}}, "run_times": {"relaxation_and_ground_state": ["The learned potential PET-MAD, first guess at the structure, which DFT may not use (8 atoms): 11 s on 4 vCPUs (AMD EPYC).", "r²SCAN+rVV10 single point (8 atoms, 32 k-points, spin-polarised): 31 s on 4 vCPUs (Intel Xeon).", "r²SCAN+rVV10 single point, 8 runs (light settings): from 10 s (8 atoms, 140 k-points, spin-polarised) to 32 s (16 atoms, 64 k-points, spin-polarised) on 16 vCPUs, summing to 2.5 min.", "r²SCAN+rVV10 relaxation, 4 runs (8 atoms): from 17 s (120 k-points, spin-polarised, 6 steps) to 1.8 min (250 k-points, spin-polarised, 6 steps) on 16 vCPUs, summing to 2.7 min.", "r²SCAN+rVV10 single point, 36 runs (spin-polarised): from 19 s (8 atoms, 48 k-points, light settings) to 7.3 min (16 atoms, 24 k-points, light settings) on 4 vCPUs (Intel Xeon), summing to 63 min.", "r²SCAN+rVV10 single point, 2 runs (16 atoms, 320 k-points, spin-polarised): 92 s to 2.5 min each on 16 vCPUs (Intel Xeon).", "r²SCAN+rVV10 relaxation (16 atoms, 140 k-points, spin-polarised, 4 steps): 3.4 min on 16 vCPUs (Intel Xeon).", "r²SCAN+rVV10 single point with band energies (16 atoms, 140 k-points, bands at 110 k-points, spin-polarised): 2.1 min on 16 vCPUs (Intel Xeon).", "r²SCAN+rVV10 single point with density of states (16 atoms, 30 k-points, 240-point k-mesh for the density of states, spin-polarised): 63 s on 16 vCPUs (Intel Xeon).", "r²SCAN+rVV10+SOC single point with density of states, 2 runs (16 atoms, 30 k-points, 240-point k-mesh for the density of states): 38 to 48 min each on 16 vCPUs (Intel Xeon).", "Together these used 31 vCPU-hours."]}}